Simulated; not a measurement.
{"formula": "Mg7Mn5O12", "space_group": "P3m1", "property": "effective masses", "method": {"name": "r²SCAN+U without spin–orbit coupling or phonons, as the bare bands' conductivity masses, averaged over each edge's carriers at 300 K", "program": "The DFT code and BoltzTraP2 26.3.1"}, "notes": ["A carrier's mass is the harmonic mean over directions.", "The distance to the next band is the least at one k-point, among the states within 0.1 eV of the edge.", "The masses are averaged over magnetic domains.", "The moments are held in their order, which a real crystal may have lost at 300 K. Another order, even of nearly the same energy, can halve or double a heavy mass.", "Values are capped at 50 mₑ. A heavier mass is only rough, and the interpolation's noise can make it far too light.", "These masses can depend strongly on the U, and with the same U two codes differed by a quarter in one of our tests. Real carriers in such a crystal may hop as small polarons, which are left out.", "The remaining notes are on the crystal's structure and ground state.", "In our tests on oxides of divalent Mn or Ni, the gap in r²SCAN with a U was mostly too narrow, by up to 1.8 eV.", "r²SCAN+U can choose the wrong magnetic order, or give one to a crystal that really has none."], "caution": "Some of these results are doubtful; see the notes after them.", "structure": {"cell": {"a": 3.035, "c": 30.089}, "sites": [["Mg", "1a", 0, 0, 0], ["Mg", "1a", 0, 0, 0.2404], ["Mg", "1a", 0, 0, 0.4885], ["Mg", "1a", 0, 0, 0.7443], ["Mg", "1b", "1/3", "2/3", 0.0802], ["Mg", "1b", "1/3", "2/3", 0.3206], ["Mg", "1c", "2/3", "1/3", 0.1603], ["Mn", "1b", "1/3", "2/3", 0.5724], ["Mn", "1b", "1/3", "2/3", 0.8282], ["Mn", "1c", "2/3", "1/3", 0.4045], ["Mn", "1c", "2/3", "1/3", 0.6603], ["Mn", "1c", "2/3", "1/3", 0.9161], ["O", "1a", 0, 0, 0.1202], ["O", "1a", 0, 0, 0.3598], ["O", "1a", 0, 0, 0.6164], ["O", "1a", 0, 0, 0.8721], ["O", "1b", "1/3", "2/3", 0.2003], ["O", "1b", "1/3", "2/3", 0.4492], ["O", "1b", "1/3", "2/3", 0.705], ["O", "1b", "1/3", "2/3", 0.9608], ["O", "1c", "2/3", "1/3", 0.0401], ["O", "1c", "2/3", "1/3", 0.2805], ["O", "1c", "2/3", "1/3", 0.5278], ["O", "1c", "2/3", "1/3", 0.7835]], "relaxed_in": "r²SCAN+U (U = 1.7 eV on Mn)", "starting_structure": "a calculated one from the Materials Project"}, "values": {"electron_mass_mₑ": 0.55, "electron_masses_by_direction_mₑ": {"in the ab plane": 0.38, "along c": 7.6}, "electron_density_of_states_mass_mₑ": 0.55, "effective_density_of_conduction_states_at_300_K_per_cm3": 1e+19, "distance_to_the_next_conduction_band_of_its_spin_eV": 0.36, "hole_mass_mₑ": 7.2, "hole_masses_by_direction_mₑ": {"in the ab plane": 4.8, "along c": "over 50"}, "hole_density_of_states_mass_mₑ": 7.9, "effective_density_of_valence_states_at_300_K_per_cm3": 5.5e+20, "distance_to_the_next_valence_band_of_its_spin_eV": 0.01}, "ground_state": {"method": "r²SCAN+U", "program": "dft", "energy_above_hull_meV_per_atom": 16, "magnetic_order": "antiferromagnetic"}, "notes_on_the_results": {"notes": ["Holes: 4.78 mₑ in the ab plane and over 6100 along c, with a harmonic mean of 7.16. Their density-of-states mass, with all bands and valleys, is 7.85 mₑ. At the edge's own wavevector, the next band of its spin lies 0.04 eV lower. Among the states within 0.1 eV of the edge, that vertical distance falls to about 0.01 eV.", "The magnetic cell is twice as large as the crystal's primitive cell. That folds the bands, so the next band can be the same one, brought from another wavevector.", "The remaining notes are on the crystal's structure and ground state.", "In its magnetic order, a distortion strains the crystal by up to 0.4% and shifts atoms by up to 0.03 Å, which is averaged out in the structure that is given."], "on_the_method": {"known_error": "We have no test on magnets or on bands as narrow as its holes', whose masses depend strongly on the functional and the U, and whose real carriers often hop as small polarons."}}, "run_times": {"this_property": ["r²SCAN+U single point with band energies, 9 runs (48 atoms, 72 k-points, spin-polarised): from 34 s (bands at 1 k-point) to 4.8 min (bands at 258 k-points) on 16 vCPUs (AMD EPYC), summing to 29 min.", "BoltzTraP2, band interpolation and Boltzmann transport (48 atoms, 24 bands, 594 irreducible k-points): 16 s on 4 vCPUs (AMD EPYC).", "Together these used 7.6 vCPU-hours."]}}